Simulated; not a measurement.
{"formula": "Ca3Ni8In", "space_group": "R3m", "property": "magnetic moments under pressure", "method": {"name": "r²SCAN, from cells of slightly less and more volume with the shape and atoms relaxed, at 0 K", "program": "dft", "known_error": "In our tests of r²SCAN on three strongly magnetic metals, the net moment's fall with pressure was within 12% of the measured one in two of them, but three times too small in YFe₂, and in 29 crystals whose d ln m/d ln V was 1 or more, another meta-GGA found no magnetic order in half, and typically differed by a factor of two in the rest."}, "caution": "The crystal's structure or ground state is in some doubt; see the notes after the results.", "values": {"log_moment_slope_with_log_volume": 5.16, "hydrostatic_bulk_modulus_GPa": 112}, "structure": {"cell": {"a": 4.975, "c": 24.502}, "sites": [["Ca", "3a", 0, 0, 0], ["Ca", "3a", 0, 0, 0.1263], ["Ca", "3a", 0, 0, 0.5025], ["Ni", "3a", 0, 0, 0.3131], ["Ni", "3a", 0, 0, 0.8136], ["Ni", "9b", 0.1652, 0.8348, 0.8989], ["Ni", "9b", 0.1697, 0.8303, 0.395], ["In", "3a", 0, 0, 0.6256]], "relaxed_in": "r²SCAN", "starting_structure": "a calculated one from the Alexandria database"}, "ground_state": {"method": "r²SCAN", "program": "dft", "energy_above_hull_meV_per_atom": 29, "magnetic_order": "ferromagnetic", "kind_of_order_is_decided_in_this_method": false}, "notes_on_the_results": {"notes": ["With 2% less and more volume (steps of 0.02 in ln V), and the shape and atoms relaxed, in the same magnetic order, the pressure changes by +2.33 and −2.14 GPa, which is a bulk modulus of 112 GPa. Each 1% of volume changes a by 0.34% and c by 0.33%.", "The integral of the spin density's size, which is 0.18 μB per atom, changes by −11.50% when squeezed and by +9.14% when stretched, so d ln m/d ln V is 5.16. The net moment changes by −0.140 and +0.113 μB per formula unit.", "The remaining notes are on the crystal's structure and ground state.", "The magnetic order is undecided, since the lowest states are too close to rank with confidence. DFT often gives a metal weak moments that the real one lacks, so this one's may not be real."]}, "run_times": {"this_property": ["r²SCAN relaxation in a fixed cell, 5 runs (12 atoms, 500 k-points, spin-polarised): from 49 s (2 steps) to 1.9 min (3 steps) on 16 vCPUs (Intel Xeon), summing to 6.1 min."]}}